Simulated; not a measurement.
{"series": "Cu on Hf's site in different crystals", "what_changes": "the host, in order of its band gap", "about": "These values are gathered from the members' own records, and the series may have further members that aren't given here. A pair of members is compared in the methods that have both. The methods disagree on it if two put it in opposite orders, each by more than any stated margin, and it's otherwise too close to tell if one is within that margin. Signs are counted likewise. A percentage is null where the mean size is within the margin. Agreement between methods doesn't show that they're right.", "quantities": [{"quantity": "the donor level, at which it stops being positive, in eV below the conduction-band bottom", "methods_and_checks": ["Each member is one guest atom in a supercell at one k-point, corrected for the cell's size, and usually by a larger cell in r²SCAN, which in narrow gaps has four. With VASP its structures were searched for in PBEsol and relaxed in r²SCAN, with rVV10 where that is named. The hybrids HSE06 and DD-RSH-CAM, in our DFT code, start mainly from those and from each other's, and r²SCAN's levels are set against HSE06's band edges, so the three aren't independent. Spin–orbit coupling is left out. Where an element has several sites, members may be on different ones. A value that isn't settled is left out, and the members' own records have further doubts. On 104 measured levels r²SCAN was 14% of the gap off on average, which passed our mark. It missed on 3d metals on a site and in Ge. On 105 measured levels HSE06 was 13% of the gap off on average, which passed our mark. It missed on 3d metals on a site, on interstitials and in Ge. On 98 measured levels DD-RSH-CAM was 16% of the gap off on average, which passed our mark. It missed on 3d metals on a site, on interstitials, in Ge, on single acceptors, on interstitial hydrogen and on 3d metals. The tests of the method as it's run here weren't blind: the calculation, and our rules for which values count, were refined after results on those cases had been seen, though nothing was fitted to them. In earlier blind tests against measurement, all three passed our mark on hydrogen and missed it on single donors, and r²SCAN passed it on 3d metals and missed it on single acceptors. A level in the gap is never negative, so the tally of signs says nothing here."], "members": [{"member": "HfS2 (P-3m1)", "note": "It is (+1/−1) in HSE06. None was found in DD-RSH-CAM.", "r²SCAN+rVV10": 1.79, "HSE06": 1.69}, {"member": "HfZrO4 (Cmmm)", "note": "None is counted, though there may be one, in r²SCAN. It isn't settled in HSE06. It has no larger supercell.", "DD-RSH-CAM": 4.95}, {"member": "HfZrO4 (P-1)", "note": "It is (+1/−1) in r²SCAN and HSE06. It is (+1/−2) in DD-RSH-CAM.", "r²SCAN": 4.24, "HSE06": 4.1, "DD-RSH-CAM": 4.77}, {"member": "HfZrO4 (P2_1)", "note": "It is (+1/−1) in r²SCAN and HSE06. It is (+1/−2) in DD-RSH-CAM. It was also given starting structures that our other runs suggested, which other members may have lacked.", "r²SCAN": 4.62, "HSE06": 4.48, "DD-RSH-CAM": 4.89}, {"member": "HfO2 (P2_1/c)", "note": "It is (+1/−1) in r²SCAN and HSE06. It is (+1/−2) in DD-RSH-CAM. It was also given starting structures that our other runs suggested, which other members may have lacked.", "r²SCAN": 4.62, "HSE06": 4.46, "DD-RSH-CAM": 4.8}, {"member": "HfO2 (Pca2_1)", "note": "It is (+1/−1) in r²SCAN and HSE06. It is (+1/−2) in DD-RSH-CAM.", "r²SCAN": 5.06, "HSE06": 4.9, "DD-RSH-CAM": 5.29}, {"member": "HfSiO4 (I4_1/amd)", "note": "It is (+1/−1) in HSE06. It is (+1/−2) in DD-RSH-CAM. It isn't settled in r²SCAN.", "HSE06": 6.18, "DD-RSH-CAM": 6.8}], "agreement": {"margin": 0.05, "all methods": {"on_each_member's_sign": {"agree": 6, "disagree": 0}, "on_each_pair's_order": {"agree": 8, "disagree": 0, "too_close_to_tell": 2}}, "DD-RSH-CAM against HSE06": {"on_each_member's_sign": {"agree": 5, "disagree": 0}, "on_each_pair's_order": {"agree": 8, "disagree": 0, "too_close_to_tell": 2}, "mean_difference": 0.486, "mean_absolute_difference_as_percent_of_the_mean_size": 10.1, "mean_absolute_difference_in_changes_between_members_as_percent_of_their_mean_size": 19.3}, "r²SCAN against HSE06": {"on_each_member's_sign": {"agree": 4, "disagree": 0}, "on_each_pair's_order": {"agree": 5, "disagree": 0, "too_close_to_tell": 1}, "mean_difference": 0.15, "mean_absolute_difference_as_percent_of_the_mean_size": 3.3, "mean_absolute_difference_in_changes_between_members_as_percent_of_their_mean_size": 3.3}}}, {"quantity": "the acceptor level, at which it turns negative, in eV above the valence-band top", "methods_and_checks": ["Each member is one guest atom in a supercell at one k-point, corrected for the cell's size, and usually by a larger cell in r²SCAN, which in narrow gaps has four. With VASP its structures were searched for in PBEsol and relaxed in r²SCAN, with rVV10 where that is named. The hybrids HSE06 and DD-RSH-CAM, in our DFT code, start mainly from those and from each other's, and r²SCAN's levels are set against HSE06's band edges, so the three aren't independent. Spin–orbit coupling is left out. Where an element has several sites, members may be on different ones. A value that isn't settled is left out, and the members' own records have further doubts. On 104 measured levels r²SCAN was 14% of the gap off on average, which passed our mark. It missed on 3d metals on a site and in Ge. On 105 measured levels HSE06 was 13% of the gap off on average, which passed our mark. It missed on 3d metals on a site, on interstitials and in Ge. On 98 measured levels DD-RSH-CAM was 16% of the gap off on average, which passed our mark. It missed on 3d metals on a site, on interstitials, in Ge, on single acceptors, on interstitial hydrogen and on 3d metals. The tests of the method as it's run here weren't blind: the calculation, and our rules for which values count, were refined after results on those cases had been seen, though nothing was fitted to them. In earlier blind tests against measurement, all three passed our mark on hydrogen and missed it on single donors, and r²SCAN passed it on 3d metals and missed it on single acceptors. A level in the gap is never negative, so the tally of signs says nothing here."], "members": [{"member": "HfS2 (P-3m1)", "note": "It is (+1/−1) in HSE06.", "r²SCAN+rVV10": 0.3, "HSE06": 0.18, "DD-RSH-CAM": 0.24}, {"member": "HfZrO4 (Cmmm)", "note": "It is (0/−2) in DD-RSH-CAM. It isn't settled in HSE06. It has no larger supercell.", "r²SCAN": 0.6, "DD-RSH-CAM": 1.61}, {"member": "HfZrO4 (P-1)", "note": "It is (+1/−1) in r²SCAN and HSE06. It is (+1/−2) in DD-RSH-CAM.", "r²SCAN": 1.14, "HSE06": 1.35, "DD-RSH-CAM": 1.76}, {"member": "HfZrO4 (P2_1)", "note": "It is (+1/−1) in r²SCAN and HSE06. It is (+1/−2) in DD-RSH-CAM. It was also given starting structures that our other runs suggested, which other members may have lacked.", "r²SCAN": 1.09, "HSE06": 1.26, "DD-RSH-CAM": 1.83}, {"member": "HfO2 (P2_1/c)", "note": "It is (+1/−1) in r²SCAN and HSE06. It is (+1/−2) in DD-RSH-CAM. It was also given starting structures that our other runs suggested, which other members may have lacked.", "r²SCAN": 1.06, "HSE06": 1.26, "DD-RSH-CAM": 2.04}, {"member": "HfO2 (Pca2_1)", "note": "It is (+1/−1) in r²SCAN and HSE06. It is (+1/−2) in DD-RSH-CAM.", "r²SCAN": 1.03, "HSE06": 1.2, "DD-RSH-CAM": 1.83}, {"member": "HfSiO4 (I4_1/amd)", "note": "It is (+1/−1) in HSE06. It is (+1/−2) in DD-RSH-CAM. It isn't settled in r²SCAN.", "HSE06": 1.06, "DD-RSH-CAM": 2.09}], "agreement": {"margin": 0.05, "all methods": {"on_each_member's_sign": {"agree": 7, "disagree": 0}, "on_each_pair's_order": {"agree": 9, "disagree": 6, "too_close_to_tell": 4}}, "HSE06 against DD-RSH-CAM": {"on_each_member's_sign": {"agree": 6, "disagree": 0}, "on_each_pair's_order": {"agree": 6, "disagree": 6, "too_close_to_tell": 3}, "mean_difference": -0.58, "mean_absolute_difference_as_percent_of_the_mean_size": 35.5, "mean_absolute_difference_in_changes_between_members_as_percent_of_their_mean_size": 59.7}, "r²SCAN against DD-RSH-CAM": {"on_each_member's_sign": {"agree": 5, "disagree": 0}, "on_each_pair's_order": {"agree": 4, "disagree": 2, "too_close_to_tell": 4}, "mean_difference": -0.83, "mean_absolute_difference_as_percent_of_the_mean_size": 45.8, "mean_absolute_difference_in_changes_between_members_as_percent_of_their_mean_size": 109.7}}}, {"quantity": "formation energy from the elements at 0 K, with the Fermi level in mid-gap, in eV", "methods_and_checks": ["The guest comes from its element at 0 K, and any atom that it replaces returns to its own, so no compound limits their chemical potentials. The Fermi level is in the middle of HSE06's gap, and each method has its own lowest charge there. The elements have r²SCAN's structures and magnetic orders in each method, but for weak moments and moves worth under 0.05 eV, and any change that r²SCAN found in a larger supercell is added in each. Unless it's noted otherwise, the r²SCAN and rev-vdW-DF2 values are VASP's, shifted by our DFT code's difference from it on single points in r²SCAN. The HSE06 value comes from the same code and supercells as its levels, with no dispersion forces. The rev-vdW-DF2 value comes from single points in VASP on r²SCAN's structures and spins, at each charge within 0.5 eV of the lowest in r²SCAN. HSE06's and rev-vdW-DF2's formation energies haven't been checked against measurements."], "members": [{"member": "HfS2 (P-3m1)", "note": "The charge in mid-gap is −1 in r²SCAN+rVV10, −2 in HSE06, −2 in rev-vdW-DF2. HSE06's value rests on elemental Hf, and a hybrid is poorly suited to a metal with partly filled d bands.", "r²SCAN+rVV10": 6.47, "HSE06": 6.49, "rev-vdW-DF2": 6.01}, {"member": "HfZrO4 (Cmmm)", "note": "The shift of VASP's values is 0.22 eV downwards. It has no larger supercell.", "r²SCAN": 9.45, "rev-vdW-DF2": 9.12}, {"member": "HfZrO4 (P-1)", "note": "HSE06's value rests on elemental Hf, and a hybrid is poorly suited to a metal with partly filled d bands. The shift of VASP's values is 0.25 eV downwards.", "r²SCAN": 9.77, "HSE06": 9.48, "rev-vdW-DF2": 9.43}, {"member": "HfZrO4 (P2_1)", "note": "HSE06's value rests on elemental Hf, and a hybrid is poorly suited to a metal with partly filled d bands. The shift of VASP's values is 0.23 eV downwards. It was also given starting structures that our other runs suggested, which other members may have lacked.", "r²SCAN": 9.36, "HSE06": 9.07, "rev-vdW-DF2": 9.05}, {"member": "HfO2 (P2_1/c)", "note": "HSE06's value rests on elemental Hf, and a hybrid is poorly suited to a metal with partly filled d bands. The shift of VASP's values is 0.20 eV downwards. It was also given starting structures that our other runs suggested, which other members may have lacked.", "r²SCAN": 9.49, "HSE06": 9.28, "rev-vdW-DF2": 9.27}, {"member": "HfO2 (Pca2_1)", "note": "HSE06's value rests on elemental Hf, and a hybrid is poorly suited to a metal with partly filled d bands.", "r²SCAN": 9.03, "HSE06": 8.8, "rev-vdW-DF2": 8.8}, {"member": "HfSiO4 (I4_1/amd)", "note": "HSE06's value rests on elemental Hf, and a hybrid is poorly suited to a metal with partly filled d bands. The shift of VASP's values is 0.22 eV downwards.", "r²SCAN": 9.93, "HSE06": 9.54, "rev-vdW-DF2": 9.82}], "agreement": {"margin": 0.1, "all methods": {"on_each_member's_sign": {"agree": 7, "disagree": 0}, "on_each_pair's_order": {"agree": 17, "disagree": 0, "too_close_to_tell": 3}}, "HSE06 against rev-vdW-DF2": {"on_each_member's_sign": {"agree": 6, "disagree": 0}, "on_each_pair's_order": {"agree": 14, "disagree": 0, "too_close_to_tell": 1}, "mean_difference": 0.0467, "mean_absolute_difference_as_percent_of_the_mean_size": 1.6, "mean_absolute_difference_in_changes_between_members_as_percent_of_their_mean_size": 18.7}, "r²SCAN against rev-vdW-DF2": {"on_each_member's_sign": {"agree": 6, "disagree": 0}, "on_each_pair's_order": {"agree": 13, "disagree": 0, "too_close_to_tell": 2}, "mean_difference": 0.257, "mean_absolute_difference_as_percent_of_the_mean_size": 2.8, "mean_absolute_difference_in_changes_between_members_as_percent_of_their_mean_size": 24.4}}}]}